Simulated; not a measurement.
{"formula": "C10H5F5Fe", "space_group": "P2_1/m", "property": "Bader charges", "method": {"name": "r²SCAN+rVV10, with Bader's analysis of the density", "program": "our DFT code", "known_error": "In our tests on over 100 crystals, our DFT code's and VASP's mean charges of an element differed by 0.01 e in the median, and by about 0.3 e at most, in perchlorates, where our DFT code's match a calculation with all the electrons."}, "notes": ["Sites are numbered by element in the order of the structure's list, and are given only where an element's atoms differ by 0.05 e or more.", "A Bader charge is not an oxidation state: in a salt it's usually smaller, and in an alloy it also counts how the atoms share the space.", "Our own script averages the atoms' charges, and gives any maximum of the density on a bond between two like atoms of a non-metal or metalloid to those atoms.", "The remaining notes are on the crystal's structure and ground state.", "In a crystal of molecules, the gap in r²SCAN+rVV10 was typically 35 to 45% narrower than by G₀W₀ in our tests."], "values": {"mean_charges_e": {"Fe": 0.78, "C": 0.21, "H": 0.1, "F": -0.68}, "charges_of_unlike_sites_e": {"C1": 0.57, "C2": -0.15, "C3": -0.15, "C4": 0.57, "C5": -0.14, "C6": 0.57}, "mean_basin_volumes_Å3": {"Fe": 10.3, "C": 8.9, "H": 6.9, "F": 15.7}}, "structure": {"cell": {"a": 6.564, "b": 9.902, "c": 7.163, "beta": 112.49}, "sites": [["Fe", "2e", 0.0109, 0.25, 0.272], ["C", "2e", 0.1744, 0.25, 0.0883], ["C", "2e", 0.6844, 0.25, 0.0889], ["C", "4f", 0.1768, 0.6779, 0.5788], ["C", "4f", 0.2276, 0.1335, 0.2149], ["C", "4f", 0.2628, 0.6334, 0.784], ["C", "4f", 0.314, 0.1783, 0.4193], ["H", "2e", 0.622, 0.25, 0.9258], ["H", "4f", 0.1174, 0.6142, 0.4466], ["H", "4f", 0.279, 0.5298, 0.834], ["F", "2e", 0.1032, 0.25, 0.8869], ["F", "4f", 0.2116, 0.0054, 0.1533], ["F", "4f", 0.3944, 0.1011, 0.5838]], "relaxed_in": "r²SCAN+rVV10", "starting_structure": "a measured one from the Crystallography Open Database"}, "ground_state": {"method": "r²SCAN+rVV10", "program": "our DFT code", "energy_above_hull_meV_per_atom": 483, "magnetic_order": "none"}, "notes_on_the_results": {"notes": ["The remaining notes are on the crystal's structure and ground state.", "Its volume ends 5% smaller than in the measured structure from which it began. The calculation leaves out thermal and zero-point expansion."]}, "run_times": {"this_property": ["Our DFT code, r²SCAN+rVV10 single point with Bader charges (42 atoms, 90 k-points): 21 s on 16 vCPUs (AMD EPYC)."]}}